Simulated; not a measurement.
{"formula": "MgAg6Zn", "space_group": "P-6m2", "property": "relaxed structure and formation energy", "method": {"name": "r²SCAN", "program": "dft", "known_error": "On alloys and other crystals with few anions or none in our tests, it missed measured formation enthalpies by 0.05 eV per atom and volumes by 1.5% on average. Its competing phases and elements may have used any of our builds. Put on one zero, their energies agreed within 0.13 meV per atom in nine of ten, but about one magnetic run in fifty ended in another state."}, "notes": ["A learned potential took the relaxation's first steps, and DFT finished it. No distortion of lower symmetry was looked for, except any that an order of spins or orbitals brings, so the crystal may be unstable against one.", "The hull is built from a list of measured and predicted phases of these elements, in the same method. Most of those were relaxed by a learned potential and then loosely by DFT, which in a few left the potential's cell as it was.", "In our tests the cohesive energies of 22 transition metals missed by 0.4 eV per atom on average, and a compound carries its elements' errors in proportion.", "The states at the Fermi level are averaged over about 0.1 eV.", "A label such as Ag1 counts that element's sites, in the structure's order.", "The formation energy is relative to hcp Mg, fcc Ag and hcp Zn."], "caution": "Some of these results are doubtful; see the notes after them.", "structure": {"cell": {"a": 5.776, "c": 4.689}, "sites": [["Mg", "1a", 0, 0, 0], ["Ag", "3j", 0.4978, 0.5022, 0], ["Ag", "3k", 0.8334, 0.1666, 0.5], ["Zn", "1d", "1/3", "2/3", 0.5]], "relaxed_in": "r²SCAN", "before_relaxation": {"source": "a calculated one from the Open Quantum Materials Database", "space_group": "P-6m2", "cell": {"a": 5.848, "c": 4.757}, "sites": [["Mg", "1a", 0, 0, 0], ["Ag", "3j", 0.4981, 0.5019, 0], ["Ag", "3k", 0.8337, 0.1663, 0.5], ["Zn", "1d", "1/3", "2/3", 0.5]]}}, "values": {"formation_energy_eV_per_atom": -0.062, "energy_above_hull_meV_per_atom": 17, "cohesive_energy_eV_per_atom": 2.61, "band_gap_eV": 0.0, "states_at_fermi_level_per_eV_per_atom": 0.23, "unenhanced_sommerfeld_coefficient_mJ_per_K2_per_mol_of_atoms": 0.54, "density_g_per_cm3": 9.03, "volume_Å3_per_atom": 16.93, "magnetic_order": "none", "dimensions_of_bonding": 3, "is_polar": false, "nearest_neighbours_Å": {"Ag–Ag": 2.85, "Ag–Zn": 2.86, "Mg–Ag": 2.88}, "neighbours": {"Mg": "12 Ag (6 at 2.88 and 6 at 2.89 Å) [anticuboctahedron]", "Ag1": "8 Ag (2 at 2.85, 4 at 2.88 and 2 at 2.93 Å), 2 Zn at 2.86 Å and 2 Mg at 2.89 Å [anticuboctahedron]", "Ag2": "2 Mg at 2.88 Å, 8 Ag (4 at 2.88 and 4 at 2.89 Å) and 2 Zn at 2.89 Å [anticuboctahedron]", "Zn": "12 Ag (6 at 2.86 and 6 at 2.89 Å) [anticuboctahedron]"}, "lowest_mixture_of_other_formulas": [{"formula": "Mg3Ag13", "space_group": "P4mm", "share_of_atoms": 0.667, "formation_energy_eV_per_atom": -0.098, "structure_is_by_analogy": true}, {"formula": "Ag2Zn", "space_group": "P-62m", "share_of_atoms": 0.266, "formation_energy_eV_per_atom": -0.038, "structure_is_from": "Alexandria"}, {"formula": "Ag6Zn7", "space_group": "R-3m", "share_of_atoms": 0.068, "formation_energy_eV_per_atom": -0.052, "structure_is_from": "Alexandria"}], "energy_above_that_mixture_meV_per_atom": 17}, "notes_on_the_results": {"notes": ["Another structure of this formula, one from Alexandria in space group P4/mmm, lies 4 meV per atom below the crystal, which counts as a tie, and has nearly the same volume.", "No lower state came from starting with parallel spins."]}, "run_times": {"relaxation_and_ground_state": ["The learned potential PET-MAD, first guess at the structure, which DFT may not use (8 atoms): 12 s on 4 vCPUs (AMD EPYC).", "r²SCAN single point, 5 runs (8 atoms): from 14 s (288 k-points, light settings) to 32 s (891 k-points) on 4 vCPUs (Intel Xeon), summing to 1.8 min.", "r²SCAN relaxation (8 atoms, 392 k-points, 5 steps): 32 s on 4 vCPUs (Intel Xeon).", "r²SCAN relaxation (8 atoms, 891 k-points, 5 steps): 21 s on 16 vCPUs (Intel Xeon).", "r²SCAN single point with band energies (8 atoms, 441 k-points, bands at 152 k-points): 57 s on 4 vCPUs (Intel Xeon).", "Together these used 20 vCPU-minutes."]}}